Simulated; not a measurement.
{"formula": "OsSb2", "space_group": "Pnnm", "property": "the paramagnet's gap, local moments and mass enhancement, from its d electrons' repulsion", "method": {"name": "DFT+DMFT, starting from the crystal as relaxed in r²SCAN", "program": "w2dynamics 1.1.5; Quantum ESPRESSO 7.5; TRIQS 4.0.2", "settings": {"double_counting": "fixed", "kelvin": 600, "anion_u": true}, "run_in": "r²SCAN+DMFT at 600 K with a fixed double counting", "by_quantity": ["band gap: r²SCAN+DMFT at 600 K with a fixed double counting, paramagnetic"], "in_general": "Dynamical mean-field theory solves open d shells' density–density repulsion by quantum Monte Carlo, without magnetic order, spin–orbit coupling or correlations between atoms. It starts from DFT, with a fixed U lowering anions' p levels. U is from linear response (±0.5 eV), and J 70% of the atom's. Gaps are mostly within 1 eV of measurement (Fe₂O₃'s is nearly doubled), γ within about threefold. Some Mott insulators stay metallic. Its bands are r²SCAN's, or PBEsol's if that loop fails, lets a d count run away or loses a high spin. In our tests its gaps on r²SCAN's and PBEsol's bands differed by up to about 0.8 eV, either way. On r²SCAN's its γ was lower in 9 of 10 metals, typically by 15%, and so further below measurement in 8. On r²SCAN's bands over a third of the high-spin oxides of Mn, Fe and Co didn't settle, and so got no values. On PBEsol's, the fluoride MnF₂'s gap is 2 to 4 eV too narrow. Quantum ESPRESSO gives the bands and U. TRIQS gives the orbitals and lattice sums, and w2dynamics the Monte Carlo, which TRIQS repeats. Our own scripts run the loop, fit the self-energy, and derive gaps, masses and γ.", "caveats": ["A broad band may give none, though it holds many states. The gap is found from a self-energy that is continued from imaginary frequencies, so gaps that differ by under about 0.4 eV may differ only by noise.", "Hund's coupling, the double counting and the use of a U on anions were chosen here to suit measured gaps, masses and heat capacities, perhaps including this crystal's."]}, "values": {"paramagnet's_state_by_DMFT_(insulator_semimetal_bad_metal_damped_metal_or_Fermi_liquid)": "insulator", "paramagnet's_gap_by_DMFT_in_eV": 0.7, "magnetic_ions'_share_of_the_states_at_the_poorer_edge_of_the_gap_by_DMFT_taken_as_0_if_there_is_no_gap_or_a_wide_band_sets_it_in_%": 0, "mass_enhancement_by_DMFT": null, "electronic_heat_capacity_coefficient_γ_by_DMFT_per_formula_unit_in_mJ/(mol_K²)": null, "paramagnet's_largest_lasting_local_moment_along_one_axis_by_DMFT_in_μB": 0, "largest_instantaneous_local_moment_along_one_axis_by_DMFT_in_μB": 1.43}, "structure": {"cell": {"a": 5.967, "b": 6.723, "c": 3.243}, "sites": [["Os", "2a", 0, 0, 0], ["Sb", "4g", 0.1819, 0.3589, 0]], "relaxed_in": "r²SCAN", "starting_structure": "a measured one from the Crystallography Open Database"}, "notes_on_the_results": {"notes": ["DFT+DMFT of the paramagnet at 600 K, by w2dynamics and TRIQS on Quantum ESPRESSO's r²SCAN bands without spin (with a GGA's pseudopotentials). The p levels are lowered by a fixed U, from linear response in other compounds: 2 eV on Sb. The d shells have U from linear response in PBEsol and J at 70% of the free atom's: 3.9 and 0.57 eV for Os. Spin–orbit coupling is left out, though in Os it can decide the state. The double counting is fixed at the bands' own d counts, which holds the shells near those, in place of the density's feedback.", "The paramagnet is an insulator, with a gap of 0.7 eV, where the bands have a gap of 0.7 eV. In their nearest 0.5 eV, the main bodies of states are 61% Os d on the filled side and 62% Os d on the empty one.", "Os's d shell holds 7.38 electrons with its share of the bonds (7.33 in the bands), and that number fluctuates by ±1.00. Electrons in each orbital (x lies along a, and z at right angles to a and b): eg 1.25; eg 1.40; t₂g 1.75; t₂g 1.79; t₂g (dz²) 1.18.", "Os's moment is 1.43 μB at any instant, as a root mean square along one axis, and 0.00 μB of that lasts rather than being screened. Its d states peak at about −1.8, +1.0 and +2.6 eV from the middle of the gap. Peaks that lie over 1 eV away are rough, and may merge. A broad band may give none, though it holds many states. The gap is found from a self-energy that is continued from imaginary frequencies, so gaps that differ by under about 0.4 eV may differ only by noise."]}, "run_times": {"this_calculation": ["Quantum ESPRESSO, DFPT@PBEsol linear-response Hubbard U with its ground state (6 atoms, 1 perturbed atom, coarse k- and q-meshes): 2.2 min on 16 vCPUs (Intel Xeon)."]}}